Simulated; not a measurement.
{"formula": "ZnVO(PO4)", "space_group": "C2/c", "property": "magnetic ground state among collinear orders", "method": {"name": "r²SCAN+U (U = 1 eV on V)", "program": "dft", "known_error": "On oxides and halides with a U in our tests, it told rightly whether a magnet has a net moment or is an antiferromagnet in 158 of 184, missed measured ordered moments by 0.3 μB on average, and gave an order to 10 of 11 that really have none. Its competing phases and elements may have used any of our builds. Put on one zero, their energies agreed within 0.13 meV per atom in nine of ten, but about one magnetic run in fifty ended in another state."}, "notes": ["The moments are spins alone, and a site's is that within a sphere whose radius is about 0.4 of its atom's shortest bond.", "A label such as O1 counts that element's sites, in the structure's order.", "In our tests on oxides, the gap in r²SCAN with a U missed measured ones by 0.5 eV on average, and was about as often too wide as too narrow."], "caution": "Some of these results are doubtful; see the notes after them.", "structure": {"cell": {"a": 7.268, "b": 8.1, "c": 7.074, "beta": 118.06}, "sites": [["Zn", "4e", 0, 0.3139, 0.25], ["V", "4a", 0, 0, 0], ["P", "4e", 0, 0.6428, 0.25], ["O", "4e", 0, 0.0865, 0.25], ["O", "8f", 0.0209, 0.2521, 0.5819], ["O", "8f", 0.1831, 0.4841, 0.8541]], "relaxed_in": "r²SCAN+U (U = 1 eV on V)", "starting_structure": "a calculated one from the Materials Project"}, "values": {"magnetic_order": "antiferromagnetic", "kind_of_order_is_decided_in_this_method": true, "net_moment_μB_per_formula_unit": 0.0, "site_moments_μB": {"V": [1.51, -1.51], "O1": [0.04, -0.04]}, "list_of_orders": [{"order": "the ground state's order (spins opposed in none of the V–V pairs at 3.54 Å and all at 5.44 Å)", "energy_meV_per_magnetic_atom": -0.9}, {"order": "spins opposed in none of the V–V pairs at 3.54 Å and half at 5.44 Å", "energy_meV_per_magnetic_atom": -0.6}, {"order": "parallel spins", "energy_meV_per_magnetic_atom": 0}, {"order": "spins opposed in half of the V–V pairs at 3.54 Å and all at 5.44 Å", "energy_meV_per_magnetic_atom": 7.6}, {"order": "spins opposed in all of the V–V pairs at 3.54 Å and all at 5.44 Å", "energy_meV_per_magnetic_atom": 16.4}]}, "ground_state": {"method": "r²SCAN+U", "program": "dft", "energy_above_hull_meV_per_atom": 24}, "notes_on_the_results": {"notes": ["By their coarse meshes of k-points, the list's energies can be several meV off.", "Spins are parallel out to 3.54 Å, and opposed in all of the V–V pairs at 5.44 Å and in all at 5.48 Å. The spins form alternating (010) layers, 4.0 Å apart.", "This is the lowest state found from nine collinear starts. The list's distances and energies, per V, are from rougher runs with fewer k-points, on the structure relaxed from parallel spins. With the full k-points, and relaxed only where that promised a gain, this state lies 0.9 meV per V below parallel spins. Relaxing this order promised next to no gain, so its structure is the one to which the parallel start relaxed. The list leaves out further states, from +8.7 up.", "The electrons with a U may settle in several states, and this is the lowest that a search found in this cell."]}}